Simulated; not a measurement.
{"property": "binding energies and charge levels of a defect pair", "host": "wurtzite GaN", "formula": "GaN", "space_group": "P6_3mc", "defect": "Sc on a site of Ga next to an interstitial F", "symbol": "Sc_Ga–F_i", "method": "The defects' values and the gaps are calculated by DFT, and not measured. The main ones are the hybrid HSE06's, with r²SCAN's beside them where those were obtained. The program is the DFT code, a plane-wave PAW code, at 420 eV, with one mean-value k-point in each supercell. In every functional the cell is held at r²SCAN's lattice, and the host's sites and the distances between them are r²SCAN's. At each charge r²SCAN relaxed many starts in the small cell (sites, bonds made or broken, spins and random moves), and the best of those in the main cell. HSE06 then relaxed the best few at the charges that might be stable, with further starts where a carrier might settle on one atom. Charged cells have Kumagai and Oba's correction (Phys. Rev. B 89, 195205), by our own code, with the static permittivity. Band edges are the perfect crystal's in the same functional, a hybrid's from a coarse mesh plus r²SCAN's change to a fine one, and they aren't shifted to the measured gap. As a check of the size, r²SCAN's lowest structures were relaxed again in the large cell. There is no spin–orbit coupling, dispersion term or vibrational energy. Each run's spin is collinear and fixed. Open shells with no net spin were tried only on dangling bonds in a covalent crystal, or where some moments had turned over by themselves. Holes on separate anions were mostly tried only with parallel spins, so their net spin is undecided.", "known_error": "Against 60 measured levels of pairs, most of them in Si and none a deep one in an oxide, this method's HSE06 missed by 0.09 eV on average and by at most 0.42, so close levels or spins may be in the wrong order, and 14 of the 60 came out metastable or at or beyond a band's edge. Against 18 measured binding energies HSE06 missed by 0.21 eV on average and by at most 0.74, nearly always binding too strongly. Other functionals' values weren't checked against measurements. Levels in wide-gap oxides and nitrides are probably less sure, since they move with the share of exact exchange. The large cell moved about 95% of r²SCAN's levels and bindings by 0.09 eV or less, though it tends to move a layered host's further. Searching 61 defects again, with three times the random moves, found a lower state in HSE06 for 5 of them, by 0.2 to 0.5 eV, and at 7 of 183 stable charges.", "definitions": "The two parts are nearest neighbours of their kinds of site, and an interstitial lies beside its partner or on an atom beside it. A binding energy is the separate parts' energy less the pair's, so it's positive where they attract. At a fixed charge the parts share it in the cheapest way that their counted states allow, which may leave a hole (h⁺) or an electron (e⁻) to the crystal. At a given Fermi level each has its own stable charge, and electrons come and go at that level. A neutral defect is the lowest of its neutral state and its charged ones with their carriers given to the crystal, at the band's edge or self-trapped. Each charge has the lowest sites, shape and spin that were found for it, so a level may join states on unlike sites. Levels are thermodynamic. Stable charges, structures and unlabelled values are HSE06's. A level at or just beyond an edge is of a localised state, and may lie inside the real gap, above all where HSE06's is too narrow. Another functional's values are for the same charges, from its own valence band, and may lie outside its own gap. They're left out where no such state was obtained in it, or its lowest isn't counted. A state isn't counted if a carrier has over 30% of its weight spread on the far half of the atoms, so shallow, hydrogen-like levels are missing, and such a donor or acceptor shows as charged across the gap. Nor is one in which the host breaks down at an extreme charge, by joining its anions with more holes than the parts bring or by further atoms leaving their sites, though most that have a milder charge's shape do count, as do most pairs with v_O at +2. Such states weren't searched in full. A state's energy is its cell's less the perfect cell's, with its electrons exchanged at the valence band's top and no reservoir for its atoms. Its nearest atoms are in Å from its middle. An atom's moment is the spin in its share of the cell, which can be a neighbour's dangling bond's. A small v is a vacancy.", "notes_with_values_in_HSE06_unless_they_name_another_method": ["Some of these results are doubtful; see the notes after them."], "band_gap_eV": {"HSE06": 3.2, "r2SCAN": 2.35}, "binding_energies": {"at_fixed_charge": [{"reaction": "Sc_Ga(0) + F_i(+1) → Sc_Ga–F_i(+1)", "doubt": "Undecided, since in HSE06 it would move by +0.4 eV with the rearranged states that aren't counted.", "binding_eV": {"HSE06": 0.46, "r2SCAN": 0.46, "r2SCAN_in_the_large_cell": 0.46}}, {"reaction": "Sc_Ga(0) + F_i(-1) → Sc_Ga–F_i(-1)", "binding_eV": {"HSE06": 0.74, "r2SCAN": 0.72, "r2SCAN_in_the_large_cell": 0.73}}], "by_fermi_level_in_HSE06": [{"fermi_level": "the valence band's top", "reaction": "Sc_Ga(0) + F_i(+1) → Sc_Ga–F_i(+1)", "doubt": "Undecided, since in HSE06 it would move by +0.4 eV with the rearranged states that aren't counted.", "binding_eV": {"HSE06": 0.46}}, {"fermi_level": "mid-gap", "reaction": "Sc_Ga(0) + F_i(-1) → Sc_Ga–F_i(-1)", "binding_eV": {"HSE06": 0.74}}, {"fermi_level": "the conduction band's bottom", "reaction": "Sc_Ga(0) + F_i(-1) → Sc_Ga–F_i(-1)", "binding_eV": {"HSE06": 0.74}}], "between_neutral_defects_in_HSE06": {"binding_eV": {"HSE06": 0.57}, "with_their_carriers_in_the_crystal": []}}, "stable_charges_in_HSE06": [1, -1], "charge_transition_levels": [{"transition": "(+1/-1)", "above_valence_band_eV": {"HSE06": 0.59, "r2SCAN": -0.03, "r2SCAN_in_the_large_cell": -0.04}, "below_conduction_band_in_HSE06_eV": 2.61}], "levels_of_metastable_charges_between": [{"transition": "(+1/0)", "above_valence_band_eV": {"HSE06": 0.67, "r2SCAN": -0.07}, "below_conduction_band_in_HSE06_eV": 2.53}, {"transition": "(0/-1)", "above_valence_band_eV": {"HSE06": 0.51, "r2SCAN": 0.01}, "below_conduction_band_in_HSE06_eV": 2.69}], "parts_alone": {"Sc_Ga": {"stable_charges_in_HSE06": [0], "charge_transition_levels": []}, "F_i": {"stable_charges_in_HSE06": [1, -1], "charge_transition_levels": [{"transition": "(+1/-1)", "above_valence_band_eV": {"HSE06": 0.73, "r2SCAN": 0.1, "r2SCAN_in_the_large_cell": 0.1}, "below_conduction_band_in_HSE06_eV": 2.47}], "levels_of_metastable_charges_between": [{"transition": "(+1/0)", "above_valence_band_eV": {"HSE06": 0.78, "r2SCAN": 0.05, "r2SCAN_in_the_large_cell": 0.05}, "below_conduction_band_in_HSE06_eV": 2.42}, {"transition": "(0/-1)", "above_valence_band_eV": {"HSE06": 0.67, "r2SCAN": 0.16, "r2SCAN_in_the_large_cell": 0.14}, "below_conduction_band_in_HSE06_eV": 2.52}]}}, "states": [{"method": "HSE06", "charge": 1, "stable_for_fermi_levels_eV": [0.0, 0.59], "net_spin_μB": 0, "structure": "One F lies 0.95 Å from a 4-fold site of N, with 1 N at 1.45 Å and 1 Sc at 1.97 Å. One Sc lies 0.91 Å from a 4-fold site of Ga, with 1 F at 1.97 Å, 4 N at 2.03 to 2.21 Å and 3 Ga at 2.70 to 2.71 Å. Those two atoms are 1.97 Å apart.", "energy_eV": {"HSE06": 840.493}, "of_which_Kumagai_Oba_correction_eV": 0.242, "nearest_atoms": ["F 0.12 -0.06 0.97", "Sc -0.12 0.06 -0.97", "N -0.13 0.06 2.40", "N -1.88 -0.94 -0.83", "N -0.13 2.08 -0.83", "N 1.65 -0.96 -0.87", "N -0.13 0.06 -3.18", "Ga 1.59 -0.93 2.70", "Ga -0.13 2.02 2.64", "Ga -1.83 -0.92 2.63", "Ga -1.87 -0.94 -2.77", "Ga -0.13 2.08 -2.77", "Ga 1.63 -0.95 -2.79"], "next_state_found": {"method": "HSE06", "higher_by_eV": {"HSE06": 0.1}, "net_spin_μB": 0, "structure": "One F lies 0.89 Å from a 4-fold site of N, with 1 N at 1.51 Å, 1 Ga at 1.96 Å and 1 Sc at 2.10 Å. One Sc lies on a 4-fold site of Ga, with 4 N at 2.03 to 2.13 Å and 1 F at 2.10 Å. Those two atoms are 2.10 Å apart. Of the host's other atoms, these have drawn apart: Ga–N from 1.95 to 3.27 Å."}}, {"method": "HSE06", "charge": 0, "stable_for_fermi_levels_eV": null, "net_spin_μB": 1, "structure": "One Sc lies 0.64 Å from a 4-fold site of Ga, with 1 F at 1.93 Å and 4 N at 2.05 to 2.46 Å. One F lies between the sites, with 1 Sc at 1.93 Å, 6 N at 2.17 to 2.77 Å and 4 Ga at 2.30 to 2.47 Å. Those two atoms are 1.93 Å apart. Its largest moments, in μB, are 0.80 on N.", "energy_eV": {"HSE06": 841.163}, "of_which_Kumagai_Oba_correction_eV": 0}, {"method": "HSE06", "charge": -1, "stable_for_fermi_levels_eV": [0.59, 3.2], "net_spin_μB": 0, "structure": "One F lies between the sites, with 1 Sc at 1.96 Å, 5 Ga at 2.01 to 2.60 Å and 6 N at 2.32 to 2.46 Å. One Sc lies on a 4-fold site of Ga, with 1 F at 1.96 Å and 4 N at 2.09 to 2.15 Å. Those two atoms are 1.96 Å apart.", "energy_eV": {"HSE06": 841.668}, "of_which_Kumagai_Oba_correction_eV": 0.08, "nearest_atoms": ["F 0.78 0.45 0.40", "Sc -0.78 -0.45 -0.40", "Ga 0.81 2.31 -0.35", "Ga 2.40 -0.46 -0.35", "N -2.50 -1.44 -1.04", "N -0.85 1.54 -1.10", "N 0.91 -1.51 -1.10", "N -0.89 -0.51 1.74", "N 2.47 -0.51 1.66", "N 0.80 2.40 1.66", "N 2.46 1.42 -1.06", "Ga 0.80 -1.37 2.24", "Ga -0.79 1.38 2.24", "Ga 2.37 1.37 2.22"], "next_state_found": {"method": "HSE06", "higher_by_eV": {"HSE06": 0.23}, "net_spin_μB": 0, "structure": "One Sc lies on a 4-fold site of Ga, with 4 N at 2.08 to 2.12 Å and 1 F at 2.19 Å. One F lies between the sites, with 5 Ga at 2.03 to 2.55 Å, 1 Sc at 2.19 Å and 6 N at 2.27 to 2.54 Å. Those two atoms are 2.19 Å apart."}}], "search": {"charges_tried": [-3, -2, -1, 0, 1, 2, 3], "r2SCAN_relaxations_in_the_small_cell": 383, "r2SCAN_relaxations_in_the_main_cell": 29, "HSE06_relaxations": 20}, "host_crystal": {"lattice": "relaxed in r²SCAN", "primitive_cell_Å": ["3.1830 0.0000 0.0000", "-1.5915 2.7566 0.0000", "0.0000 0.0000 5.1833"], "atoms_Å": ["Ga 0.0000 1.8377 0.0001", "Ga 1.5915 0.9189 2.5917", "N 0.0000 1.8377 1.9530", "N 1.5915 0.9189 4.5447"], "static_permittivity_in_r2SCAN_xx_yy_zz": [9.6, 9.6, 10.6], "supercells": {"small": {"atoms": 72, "nearest_image_Å": 9.9}, "main": {"atoms": 156, "nearest_image_Å": 12.6, "matrix": [[3, -1, 1], [-2, -3, 2], [1, -2, -2]], "k_point": [0.23, 0.27, 0.25]}, "large": {"atoms": 312, "nearest_image_Å": 16.4}}}, "notes_on_the_results": {"notes_with_values_in_HSE06_unless_they_name_another_method": ["Sc_Ga–F_i(+1) is metastable: in r²SCAN the same atoms are 0.41 eV lower as another defect, which isn't counted and wasn't itself searched. There: One N lies between the sites, with 1 N at 1.50 Å, 1 Ga at 1.77 Å and 1 Sc at 2.04 Å. One F lies 0.51 Å from a 4-fold site of N, with 3 Ga at 2.01 to 2.60 Å, 1 Sc at 2.19 Å and 1 N at 2.44 Å. One Sc lies on a 4-fold site of Ga, with 4 N at 2.04 to 2.18 Å and 1 F at 2.19 Å. Of the host's other atoms, these have drawn apart: N–Ga from 1.95 to 2.67 Å.", "In r²SCAN, at some Fermi levels, the atoms of Sc_Ga–F_i are lower as another defect of charge +2, which isn't counted. There: One F lies 0.31 Å from a 4-fold site of N, with 3 Ga at 2.13 to 2.21 Å, 1 Sc at 2.19 Å and 1 N at 2.68 Å. One Sc lies 0.34 Å from a 4-fold site of Ga, with 5 N at 2.01 to 2.79 Å and 1 F at 2.19 Å. One N lies 0.88 Å from a 4-fold site of N, with 1 N at 1.34 Å, 1 Ga at 1.85 Å and 1 Sc at 2.01 Å. Of the host's other atoms, these have drawn apart: Ga–N from 1.95 to 2.90 Å. Its largest moments, in μB, are 0.58 on N and 0.22 on N.", "Sc_Ga–F_i(+1) has a state in which atoms of the host have joined or left their sites to take the further holes, which isn't counted. It would lie under the less positive charges for a Fermi level below 0.79 eV. The state that is given lies 0.40 eV above it.", "In r²SCAN, at some Fermi levels, the atoms of F_i are lower as another defect of charge +2, which isn't counted. There: One N lies between the sites, with 1 N at 1.38 Å and 2 Ga at 1.82 to 2.11 Å. One F lies 0.53 Å from a 4-fold site of N, with 4 Ga at 2.00 to 2.55 Å and 1 N at 2.40 Å. Those two atoms are 2.40 Å apart. Of the host's other atoms, these have drawn apart: N–Ga from 1.95 to 2.65 Å. Its largest moments, in μB, are 0.63 on N and 0.22 on N."]}, "run_times": ["search of many r²SCAN relaxations, four at a time, in the small cell, 10 runs (72 to 73 atoms): 738 to 1,456 s each on 16 vCPUs (AMD EPYC).", "r²SCAN relaxation, in the main cell, 30 runs: 49 to 396 s each on 8 vCPUs (AMD EPYC, Intel Xeon).", "HSE06 band edges, in the primitive cell (4 atoms): 11 s on 32 vCPUs (AMD EPYC).", "r²SCAN band edges, in the primitive cell, 2 runs (4 atoms): 6 to 9 s each on 32 vCPUs (AMD EPYC).", "HSE06 relaxation, in the main cell, 21 runs: 6 to 25 s each on one H100.", "r²SCAN relaxation, in the large cell: 58 s on 32 vCPUs (AMD EPYC).", "r²SCAN relaxation, in the large cell, 2 runs: 6 to 7 s each on one H100."]}